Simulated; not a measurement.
{"formula": "Nb2Pd3Se8", "space_group": "Pbam", "property": "point defect", "of": {"defect": "interstitial Pd"}, "method": {"name": "r²SCAN supercell at one k-point, searched from several starting structures in PBEsol, corrected for its size, and set against HSE06's band edges", "program": "VASP 6.6.1, with our DFT code for the band edges and the permittivity, and pydefect 0.10.1 for the correction"}, "notes": ["Charges from +4 to 0 were calculated, in a supercell of 78 atoms whose images lie 10.8 Å apart. There, at one mean-value k-point, away from Γ, VASP relaxed twelve defect structures with PBEsol, and then, with r²SCAN, the best at each charge that the defect held. A relaxation stops, often at its first step in the second functional, once it is predicted to gain under 4 meV more in the first or 8 meV in the second, and that gain is counted. One that runs out of steps may have up to 50 meV left. The size correction (after Kumagai and Oba) uses a static permittivity of 12.9 to 19.2 by axis.", "Each charge's spin was chosen at a k-point that splits degenerate levels, and in PBEsol unless another came close there, so a higher one may be the true one. Only its likeliest places were calculated, so a lower one may have been missed. Only the nearest neighbours are listed, so longer bonds may be left out."], "caution": "Some of these results are doubtful; see the notes after them.", "values": {"host_band_gap_eV": 1.01, "stable_charges": [1, 0], "further_charges_may_be_stable": true, "transition_levels": [{"charges": "+1/0", "above_valence_band_eV": 0.19, "below_conduction_band_eV": 0.81}], "formation_energy_with_fermi_level_at_valence_band_top_eV": {"+1": 0.33, "0": 0.52}, "formation_energy_with_fermi_level_in_mid_gap_eV": 0.52, "growth_for_these_energies": {"favours_the_defect": "most", "chemical_potentials_from_elements_at_0_K_eV": {"Pd": -0.1}, "in_equilibrium_with": ["solid NbPd₈ from OQMD", "solid Pd₁₇Se₁₅ from the Materials Project"]}, "opposite_growth": {"chemical_potentials_from_elements_at_0_K_eV": {"Pd": -0.98}, "in_equilibrium_with": ["solid Nb₂PdSe₆ (structure by analogy)", "solid Nb₂Se₉ from the Materials Project"], "adds_to_formation_energy_eV": 0.87}, "unpaired_electrons": {"+1": 1, "0": 0}}, "structure": {"cell": {"a": 11.029, "b": 15.384, "c": 3.592}, "sites": [["Pd", "2a", 0, 0, 0], ["Pd", "4g", 0.1398, 0.2776, 0], ["Nb", "4h", 0.2, 0.8776, 0.5], ["Se", "4g", 0.0316, 0.8427, 0], ["Se", "4g", 0.2227, 0.0011, 0], ["Se", "4h", 0.0672, 0.3756, 0.5], ["Se", "4h", 0.2341, 0.7131, 0.5]], "relaxed_in": "r²SCAN", "starting_structure": "a calculated one from the Materials Project"}, "ground_state": {"method": "r²SCAN", "program": "our DFT code", "energy_above_hull_meV_per_atom": 0, "magnetic_order": "none"}, "notes_on_the_results": {"notes": ["Aligned by the mean electrostatic potential, HSE06's valence-band top lies 0.25 eV below r²SCAN's, and its conduction-band bottom 0.05 eV above r²SCAN's, whose gap is 0.70 eV with the supercell's settings. Unless it is said below, a deep level stays put while those edges move, so its depth changes by that edge's shift.", "At a charge of +1 the hole has a wide orbital made of the band's own states, so that hole's energy is counted from the valence-band top, and moves with it from r²SCAN to HSE06.", "At a charge of +1, with one unpaired electron and 38% of the atoms' spin on one Pd, it has 5 Se at 2.51 to 2.78 Å and 1 Pd at 2.88 Å. At a charge of 0, it has 5 Se at 2.46 to 2.83 Å and 1 Pd at 2.87 Å.", "From its element at 0 K, whatever else that would form, it costs 0.11 eV less.", "The following capture's numbers are only for information, and aren't settled, since a carrier has a wide orbital, which so small a cell confines. At a charge of +1 the defect can capture an electron from the conduction-band bottom, which frees 0.82 eV. The atoms then move, by 2.7 amu^½ Å in mass-weighted distance, and give 0.05 eV to phonons, so the emission peaks at 0.76 eV. They relax too little within the cell for the phonons' energy to be told from noise, but by a classical estimate the band is 0.13 eV wide at half its height at 300 K. As it came, that energy is 19 meV, for a Huang–Rhys factor of 2.9, which is only for information. The two states' parabolas cross 2.6 eV up, which is the classical barrier to capture without light. Any error in HSE06's gap passes into these energies.", "Where Pd has a partly filled d or f shell, its levels are less sure, since r²SCAN misplaces such a shell. This method has missed carriers that trap themselves on low-spin Co in its oxides, so it may miss one on Pd here, and a level near a band edge may in truth be deeper. No run was made at a negative charge, since the search stops where PBEsol shows no level of the defect's own for more electrons, so such a state isn't ruled out. Not every starting structure settled in the search for a distortion that traps an electron at a charge of +2, so a lower state at a charge of +1 may have been missed.", "With the Fermi level at the valence-band top, the formation energy is 0.51 eV at a charge of +2. By these runs that charge is never stable, and in a larger cell the defect may not keep it.", "The remaining notes are on the crystal's structure and ground state.", "At its size, the gap in r²SCAN is typically 20 to 40% too narrow, by our tests, and can be under half the real one."], "on_the_method": {"known_error": "This sort of defect wasn't checked systematically, but donors' levels deeper than 0.1 eV were 0.4 eV from measured ones on average, and anion vacancies' 0.6 eV; formation energies were 0.5 eV off for Schottky and Frenkel pairs, nearly all in halides, and a like calculation of neutral oxygen vacancies was 0.8 eV off."}}, "run_times": {"this_property": ["Our DFT code, r²SCAN single point (26 atoms, 20 k-points): 37 s on 4 vCPUs (Intel Xeon).", "Our DFT code, HSE06 single point with band energies (26 atoms, 24 k-points, bands at 4 k-points): 7.4 min on 32 vCPUs (Intel Xeon).", "Our DFT code, HSE06 single point (26 atoms, 24 k-points): 7.0 min on 32 vCPUs (Intel Xeon).", "Our DFT code, r²SCAN single point with band energies (26 atoms, 32 k-points, bands at 4 k-points): 84 s on 4 vCPUs (Intel Xeon).", "Our DFT code, r²SCAN DFPT Γ-point phonons, permittivity and Born charges with their ground state (26 atoms, 72 k-points, further k-points of its own for the field's response): 11 min on 16 vCPUs (Intel Xeon).", "pydefect, finite-size charge corrections, 13 runs: 2 s each on 4 vCPUs (AMD EPYC), summing to 26 s.", "Its runs, timed or not, include those on the perfect crystal, and any on an element, but not those behind its hull of competing phases."]}}